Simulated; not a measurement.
{"formula": "C20H38N2O8", "space_group": "P-1", "property": "orbital make-up of the electronic states", "method": {"name": "r²SCAN+rVV10, with Löwdin's projections of the states", "program": "our DFT code", "known_error": "In our tests on 61 crystals, our DFT code and VASP agreed within 0.05 eV on a centre and 1 point on a share nine times in ten, but another choice of orbitals often changes a share by 10 to 60% of itself, and typically moves a centre by 0.1 eV, or by 0.3 for an early metal's d and 0.7 for a metal's p."}, "notes": ["Our DFT code projects the states on free atoms' orbitals, made orthogonal by Löwdin's method, and our own script averages over energy, so counts and shares are approximate.", "A shell's centre is the mean energy of the middle 80% of its filled states, over all its element's atoms, and its marks are the means around their 10% and 90% points. Its count includes its share of the bonds, so a formally empty shell has one too.", "Energies are from the valence-band top, and states are counted down to −12 eV. A shell may have gaps between its marks, so its centre is a mean and needn't be a level. Weight in a distant band can pull a mark far out, and the centre too.", "The shares of the highest filled and the lowest empty state are means over any states that are degenerate with them. Those within 0.3 eV can differ, since a flatter band nearby can outweigh that state.", "The rest of the states lies in shells that aren't named, such as most elements' outer s, or in no orbital, as between the atoms.", "The remaining notes are on the crystal's structure and ground state.", "In a crystal of molecules, the gap in r²SCAN+rVV10 was typically 35 to 45% narrower than by G₀W₀ in our tests."], "caution": "Some of these results are doubtful; see the notes after them.", "values": {"filled_shells": {"C 2p": {"electrons_per_atom": 2.7, "centre_eV": -5.22, "lower_mark_eV": -8.4, "upper_mark_eV": -2.6}, "H 1s": {"electrons_per_atom": 0.7, "centre_eV": -5.09, "lower_mark_eV": -9.7, "upper_mark_eV": -1.5}, "O 2p": {"electrons_per_atom": 4.5, "centre_eV": -3.23, "lower_mark_eV": -7.8, "upper_mark_eV": -0.3}, "N 2p": {"electrons_per_atom": 3.4, "centre_eV": -4.66, "lower_mark_eV": -10.5, "upper_mark_eV": -0.1}}, "shares_within_0.3_eV_of_the_valence_band_top_percent": {"O 2p": 52, "N 2p": 22, "C 2p": 14, "H 1s": 9, "the rest": 3}, "shares_within_0.3_eV_of_the_conduction_band_bottom_percent": {"C 2p": 46, "O 2p": 18, "H 1s": 15, "N 2p": 11, "the rest": 10}, "shares_of_the_highest_filled_state_percent": {"O 2p": 37, "N 2p": 34, "C 2p": 17, "H 1s": 10, "the rest": 3}, "shares_of_the_lowest_empty_state_percent": {"C 2p": 45, "O 2p": 17, "H 1s": 16, "N 2p": 10, "the rest": 12}}, "structure": {"cell": {"a": 7.259, "b": 7.92, "c": 10.232, "alpha": 99.59, "beta": 105.22, "gamma": 107.6}, "sites": [["C", "2i", 0.0206, 0.1837, 0.1561], ["C", "2i", 0.0593, 0.2716, 0.309], ["C", "2i", 0.1474, 0.3531, 0.908], ["C", "2i", 0.1738, 0.2112, 0.6951], ["C", "2i", 0.2485, 0.4018, 0.0655], ["C", "2i", 0.2516, 0.5793, 0.459], ["C", "2i", 0.3176, 0.1505, 0.6333], ["C", "2i", 0.3398, 0.1528, 0.1555], ["C", "2i", 0.3944, 0.7463, 0.4372], ["C", "2i", 0.4602, 0.7829, 0.8724], ["H", "2i", -0.0101, 0.2531, 0.8746], ["H", "2i", 0.0405, 0.9656, 0.8651], ["H", "2i", 0.0288, 0.0951, 0.6692], ["H", "2i", 0.0771, 0.7893, 0.6622], ["H", "2i", 0.0915, 0.7758, 0.9127], ["H", "2i", 0.1399, 0.4763, 0.8749], ["H", "2i", 0.1375, 0.319, 0.6503], ["H", "2i", 0.1873, 0.2455, 0.3755], ["H", "2i", 0.1709, 0.6236, 0.527], ["H", "2i", 0.1909, 0.4961, 0.1175], ["H", "2i", 0.2301, 0.0568, 0.5274], ["H", "2i", 0.3084, 0.8098, 0.3691], ["H", "2i", 0.3396, 0.5052, 0.5123], ["H", "2i", 0.3551, 0.6554, 0.7927], ["H", "2i", 0.3899, 0.0753, 0.6982], ["H", "2i", 0.4129, 0.4749, 0.0946], ["H", "2i", 0.3947, 0.8888, 0.8638], ["H", "2i", 0.4828, 0.8468, 0.54], ["H", "2i", 0.4787, 0.7571, 0.9755], ["O", "2i", 0.1078, 0.4631, 0.3271], ["O", "2i", 0.2667, 0.2778, 0.843], ["O", "2i", 0.2983, 0.0233, 0.2093], ["O", "2i", 0.4699, 0.306, 0.6247], ["N", "2i", 0.2087, 0.2415, 0.122]], "relaxed_in": "r²SCAN+rVV10", "starting_structure": "a measured one from the Crystallography Open Database"}, "ground_state": {"method": "r²SCAN+rVV10", "program": "our DFT code", "energy_above_hull_meV_per_atom": 183, "magnetic_order": "none"}, "notes_on_the_results": {"notes": ["What a shell has below the lowest energy that is counted, as in the 2s bands of N, O and F, is left out, so its count can be short. That limit may run through a band here, so the marks and centres of N 2p may depend on it.", "The remaining notes are on the crystal's structure and ground state.", "Its volume ends 5% smaller than in the measured structure from which it began. The calculation leaves out thermal and zero-point expansion."]}, "run_times": {"this_property": ["Our DFT code, r²SCAN+rVV10 single point with density of states (68 atoms, 48 k-points, 432-point k-mesh for the density of states): 3.0 min on 16 vCPUs (Intel Xeon)."]}}